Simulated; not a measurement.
{"formula": "Ca3La3(BO3)5", "space_group": "P6_3mc", "property": "electric field gradients and quadrupole couplings", "method": {"name": "r²SCAN", "program": "dft", "known_error": "In our tests on 74 crystals, 83 quadrupole couplings of various elements lay typically 10% from the measured ones, and within 25% four times in five, though small ones can be far off."}, "notes": ["The gradients are for atoms at rest. Vzz is the tensor's principal value of largest size. A coupling is the size of eQVzz/h, for the isotope's tabulated quadrupole moment Q (Stone, IAEA, INDC(NDS)-0833, 2021). A site's number counts its element's sites in the structure's order.", "The remaining notes are on the crystal's structure and ground state.", "The gap in r²SCAN is typically 20 to 30% too narrow, by our tests."], "caution": "Some of these results are doubtful; see the notes after them.", "values": {"sites": {"Ca": {"Vzz_1e21_V_per_m2": 3.39, "asymmetry": 0.56, "isotope": "43Ca", "quadrupole_coupling_size_MHz": 3.34, "highest_NQR_line_MHz": 0.693}, "La": {"Vzz_1e21_V_per_m2": 7.97, "asymmetry": 0.27, "isotope": "139La", "quadrupole_coupling_size_MHz": 39.7, "highest_NQR_line_MHz": 8.45}, "B1": {"Vzz_1e21_V_per_m2": 2.73, "asymmetry": 0.0, "Vzz_axis": "along c", "isotope": "11B", "quadrupole_coupling_size_MHz": 2.68, "highest_NQR_line_MHz": 1.34}, "B2": {"Vzz_1e21_V_per_m2": 2.6, "asymmetry": 0.0, "Vzz_axis": "along c", "isotope": "11B", "quadrupole_coupling_size_MHz": 2.56, "highest_NQR_line_MHz": 1.28}, "B3": {"Vzz_1e21_V_per_m2": 2.72, "asymmetry": 0.14, "Vzz_axis": "at 88° to its shortest bond (to O)", "isotope": "11B", "quadrupole_coupling_size_MHz": 2.67, "highest_NQR_line_MHz": 1.34}, "O1": {"Vzz_1e21_V_per_m2": -4.62, "asymmetry": 0.42, "isotope": "17O", "quadrupole_coupling_size_MHz": 2.86, "highest_NQR_line_MHz": 0.83}, "O2": {"Vzz_1e21_V_per_m2": -4.88, "asymmetry": 0.96, "isotope": "17O", "quadrupole_coupling_size_MHz": 3.02, "highest_NQR_line_MHz": 0.805}, "O3": {"Vzz_1e21_V_per_m2": 5.3, "asymmetry": 0.19, "isotope": "17O", "quadrupole_coupling_size_MHz": 3.28, "highest_NQR_line_MHz": 0.977}, "O4": {"Vzz_1e21_V_per_m2": 4.63, "asymmetry": 0.58, "isotope": "17O", "quadrupole_coupling_size_MHz": 2.87, "highest_NQR_line_MHz": 0.813}}}, "structure": {"cell": {"a": 10.52, "c": 6.393}, "sites": [["Ca", "6c", 0.473, 0.527, 0], ["La", "6c", 0.1563, 0.8437, 0.3202], ["B", "2a", 0, 0, 0.4852], ["B", "2b", "1/3", "2/3", 0.3355], ["B", "6c", 0.1989, 0.8011, 0.7863], ["O", "6c", 0.0754, 0.9246, 0.9786], ["O", "6c", 0.2265, 0.7735, 0.9839], ["O", "6c", 0.4096, 0.5904, 0.3351], ["O", "12d", 0.0724, 0.3738, 0.685]], "relaxed_in": "r²SCAN", "starting_structure": "a measured one from the Crystallography Open Database"}, "ground_state": {"method": "r²SCAN", "program": "dft", "energy_above_hull_meV_per_atom": 0, "magnetic_order": "none"}, "notes_on_the_results": {"notes": ["By Löwdin's projections, B1's p orbital along the axis of Vzz holds 0.56 electrons, and the two across it 0.66 each on average; B2's p orbital along the axis of Vzz holds 0.53 electrons, and the two across it 0.64 each on average; B3's p orbital along the axis of Vzz holds 0.53 electrons, and the two across it 0.65 each on average. These counts move charge from anions to cations, so they compare only between sites with like neighbours, and to about 0.03 electron. In our tests an imbalance of under 0.2 electron followed the gradient poorly.", "Where the asymmetry is near 1, Vzz's sign and axis say little."]}, "run_times": {"this_property": ["r²SCAN single point with electric field gradients (52 atoms, 96 k-points): 28 s on 16 vCPUs (AMD EPYC).", "r²SCAN single point (52 atoms, 96 k-points): 33 s on 16 vCPUs (AMD EPYC).", "Together these used 16 vCPU-minutes."]}}